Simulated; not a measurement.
{"material": "amorphous Si₀.₉La₀.₁O₁.₆₇N₀.₁₉ on GaN", "family": "amorphous insulators on GaN and silicon carbide", "design": {"channel": "GaN", "host": "Si", "guest": "La", "share": 0.1, "nitrogen": 0.1}, "what": "band alignment of amorphous Si₀.₉La₀.₁O₁.₆₇N₀.₁₉ on GaN(0001)", "method": "The line-up is the mean of 10 stacks in r²SCAN, and the insulator's edges are the median of 6 vibrating cells in dielectric-dependent PBE0. All were quenched with the learned potential PET-MAD. The channel's edges are HSE06's, with spin–orbit coupling. The code is our DFT code, but for the channel's lattice and spin–orbit shift and the permittivity, which are VASP's. The interfaces are abrupt, with no interlayer. A stack has a gap if r²SCAN gives it over 0.3 eV at its one k-point. The others are averaged in, and the barriers are unsound if they are the majority. The optical permittivity is from r²SCAN in VASP.", "check_against_measurements": {"summary": "Barriers for holes were compared with 18 photoemission values from three groups, mostly of simple oxides on GaN. A change of insulator within one group's values was 0.63 eV off, against 1.03 eV for predicting no change, but among the metal oxides alone it was hardly better than predicting no change. Barriers for electrons failed the same check (1.6 eV off, no better than no change), and oxynitrides, the interface's own dipole and the other properties are unchecked.", "properties": {"barrier for holes": {"bar": "missed, with an error in a change of 0.63 eV, where 0.5 was allowed and predicting no change gives 1.03", "least_change_taken_as_resolved": "0.65 eV"}}, "failed": {"barrier for electrons": "an error in a change of 1.63 eV, against a bar of 0.50 and 1.60 for predicting no change"}}, "known_limit": "Against 12 measured cases on GaN and SiC, ten of this method's conduction edges were within about 0.8 eV, as often high as low. MgO's was about 3 eV too low, and that of an oxide of Al and Ti 1.5 eV too high. So a change in the barrier for electrons between insulators was no better than predicting none.", "caveats": ["By our own rule, a cell is partly crystallised if its cations' strongest Bragg peak is over half a perfect crystal's. Glassy ones have 0.15 to 0.4 of it, and some lie between.", "The hybrid's gaps of these glasses can miss those of real films by about 2 eV either way. Silica's is 9.9 eV against a measured 8.9 (Afanas'ev and Stesmans, 2000), and MgO's barriers on GaN are 2.3 eV for holes and 0.1 for electrons, against a measured 1.2 and 2.8 (Supardan and colleagues, 2019)."], "against_photoemission": "This very pair wasn't compared. In the check's SiO₂ on GaN, the barrier for holes is within 0.1 eV of the median of 2 series of measurements (whose values span 1.2 eV). Nitrogen moves the valence edge, and this design may miss by another amount.", "percent_of_stacks_with_a_gap": 50.0, "channel_gap_ev": 3.154, "values": {"electron_barrier_ev": 3.632, "hole_barrier_ev": 0.719, "insulator_gap_ev": 7.505, "density_g_cm3": 2.701, "optical_permittivity": 2.438}, "standard_errors_of_sampling": {"electron_barrier_ev": 0.251, "hole_barrier_ev": 0.278, "insulator_gap_ev": 0.127, "density_g_cm3": 0.035, "optical_permittivity": 0.025}, "partly_crystallised_but_counted_with_the_rest": {"stacks": "0 of 10", "cells_of_the_glass": "0 of 6"}, "definitions": "The barrier for holes is the channel's valence edge less the insulator's, and that for electrons is the insulator's conduction edge less the channel's. By our own rule, the glass's valence edge passes over one filled level for every 20 anions, which in oxides usually puts it 0.2 to 0.7 eV under the highest, and with nitrogen can put it further. Its conduction edge passes over up to as many empty levels that are spread over fewer than ten atoms.", "run_times": ["r²SCAN and HSE06 on the channel's crystal in our DFT code (4 atoms): 11 s on 16 vCPUs (Intel Xeon).", "melt, quench and vibrations of the glass with PET-MAD, 6 runs (114 atoms): 1,972 to 2,677 s each on 4 vCPUs (AMD EPYC).", "r²SCAN relaxation of the glass in our DFT code, 6 runs (114 atoms): 191 to 504 s each on 16 vCPUs (Intel Xeon).", "levels of the glass in our DFT code, once with HSE06 and twice with dielectric-dependent PBE0, 6 runs (114 atoms): 348 to 663 s each on 16 vCPUs (Intel Xeon).", "melt and quench of the insulator on the channel with PET-MAD, 10 runs (297 atoms): 982 to 4,004 s each on 16 vCPUs (AMD EPYC).", "r²SCAN relaxation of the stack in our DFT code, 10 runs (387 atoms): 355 to 2,331 s each on 16 vCPUs (Intel Xeon)."]}